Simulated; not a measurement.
{"formula": "NH6AsO4", "space_group": "I-42d", "property": "relaxed structure and ground state", "method": {"name": "LAK", "program": "VASP 6.6.1", "in_general": "The crystal is relaxed with density functional theory in VASP, a plane-wave PAW code, using LAK, a meta-GGA functional, with spin. DFT starts from a learned potential's guess (PET-MAD or PET-OMat) where that lies near the starting structure, and from the starting structure too where the guess goes far. A few collinear magnetic orders are tried wherever a moment survives, and the relaxation keeps the starting symmetry unless such an order lowers it. All this is at 0 K, for perfectly ordered crystals, without zero-point energy, spin–orbit coupling, a Hubbard U or long-range dispersion forces. VASP gives the energies, forces and stresses, and our own optimiser moves the atoms and the cell, with the stress corrected for the finite cutoff.", "caveats": ["In the real crystal, the H of each of the shortest hydrogen bonds lies in one of two places at random. Here it lies midway between them."]}, "values": {"volume_Å3_per_atom": 9.22, "density_g_per_cm3": 2.39, "formation_energy_eV_per_atom": -0.948, "band_gap_eV": 4.86, "least_direct_gap_eV": 4.96, "magnetic_order": "none"}, "structure": {"cell": {"a": 7.623, "c": 7.614}, "sites": [["N", "4a", 0, 0, 0], ["H", "8d", 0.345, 0.25, 0.125], ["H", "16e", 0.019, 0.6099, 0.3263], ["As", "4b", 0, 0, 0.5], ["O", "16e", 0.0921, 0.6593, 0.8757]], "relaxed_in": "LAK", "starting_structure": "a calculated one from the Materials Project", "before_relaxation": {"space_group": "I-42d", "cell": {"a": 7.633, "c": 8.01}, "sites": [["N", "4a", 0, 0, 0], ["H", "8d", 0.3428, 0.25, 0.125], ["H", "16e", 0.0155, 0.6114, 0.323], ["As", "4b", 0, 0, 0.5], ["O", "16e", 0.0913, 0.6644, 0.8693]]}}, "notes_on_the_results": {"notes": ["Relaxed NH₆AsO₄: space group I-42d, 24 atoms in the primitive cell, 9.22 Å³ per atom, 2.39 g/cm³", "Neighbours: N has 4 H at 1.03 Å. H1 has 2 O at 1.20 Å (177° apart). H2 has 1 N at 1.03 Å, and faces 1 O at 1.88 Å (N–H···O 156°). As has 4 O at 1.70 Å [AsO₄ tetrahedron]. O has 1 H at 1.20 Å and 1 As at 1.70 Å.", "Formation energy: −0.948 eV per atom, from N₂ molecules, H₂ molecules, grey As (space group R-3m) and O₂ molecules.", "Magnetism: no moments survive from a start with parallel spins.", "Band gap (LAK): 4.86 eV, indirect, from a point near k = (0.38, 0.38, 0.01) to Γ. The least direct gap is 4.96 eV, at Γ. Here k is in the reciprocal axes of the conventional cell."]}, "run_times": {"this_calculation": ["VASP, LAK single point (24 atoms, 3×3×3 k-mesh, spin-polarised, light settings): 4.0 min on 4 vCPUs (AMD EPYC).", "The learned potential PET-OMat, finite-difference Hessian to precondition DFT's relaxation, 2 runs (24 atoms): 10 to 15 s each on 4 vCPUs.", "VASP, LAK relaxation (24 atoms, 3×3×3 k-mesh, 4 steps): 8.1 min on 4 vCPUs (AMD EPYC).", "VASP, LAK relaxation (24 atoms, 5×5×5 k-mesh, 3 steps): 5.4 min on 16 vCPUs (AMD EPYC).", "VASP, LAK single point with band energies (24 atoms, 45 k-points, bands at 51 k-points): 10 min on 4 vCPUs (AMD EPYC).", "Together these used 2.9 vCPU-hours."]}}